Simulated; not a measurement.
{"formula": "Cr3FePd12", "space_group": "P4/mmm", "property": "Bader charges", "method": {"name": "r²SCAN, with Bader's analysis of the density", "program": "our DFT code", "known_error": "In our tests on over 100 crystals, our DFT code's and VASP's mean charges of an element differed by 0.01 e in the median, and by about 0.3 e at most, in perchlorates, where our DFT code's match a calculation with all the electrons."}, "notes": ["Sites are numbered by element in the order of the structure's list, and are given only where an element's atoms differ by 0.05 e or more.", "A Bader charge is not an oxidation state: in a salt it's usually smaller, and in an alloy it also counts how the atoms share the space.", "Our own script averages the atoms' charges, and gives any maximum of the density on a bond between two like atoms of a non-metal or metalloid to those atoms.", "Electrons between the atoms, as in an electride, count as an atom's unless the density has a maximum there.", "The remaining notes are on the crystal's structure and ground state.", "r²SCAN puts the magnetic metals Cr, Fe and Co too low in energy beside many of their compounds, so one that has been made can seem unstable, most of all where that element is among its competing phases.", "r²SCAN can give a metal moments that are too large, or that the real one lacks, and can choose the wrong order."], "values": {"mean_charges_e": {"Cr": 1.02, "Fe": 0.87, "Pd": -0.33}, "charges_of_unlike_sites_e": {"Pd1": -0.34, "Pd2": -0.26, "Pd3": -0.35, "Pd4": -0.34, "Pd5": -0.31}, "mean_basin_volumes_Å3": {"Cr": 10.7, "Fe": 10.7, "Pd": 16.0}}, "structure": {"cell": {"a": 3.89, "c": 15.512}, "sites": [["Cr", "1a", 0, 0, 0], ["Cr", "2g", 0, 0, 0.2515], ["Fe", "1b", 0, 0, 0.5], ["Pd", "1c", 0.5, 0.5, 0], ["Pd", "1d", 0.5, 0.5, 0.5], ["Pd", "2h", 0.5, 0.5, 0.2518], ["Pd", "4i", 0, 0.5, 0.1256], ["Pd", "4i", 0, 0.5, 0.378]], "relaxed_in": "r²SCAN", "starting_structure": "a calculated one from the Alexandria database"}, "ground_state": {"method": "r²SCAN", "program": "our DFT code", "energy_above_hull_meV_per_atom": 7, "magnetic_order": "antiferromagnetic"}, "run_times": {"this_property": ["Our DFT code, r²SCAN single point with Bader charges (32 atoms, 324 k-points, spin-polarised): 98 s on 16 vCPUs (AMD EPYC)."]}}